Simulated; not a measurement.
{"formula": "CaCrSi2O6", "space_group": "Pbca", "property": "magnetic ground state among collinear orders", "method": {"name": "r²SCAN+U (U = 1 eV on Cr)", "program": "dft", "known_error": "On oxides and halides with a U in our tests, it told rightly whether a magnet has a net moment or is an antiferromagnet in 158 of 184, missed measured ordered moments by 0.3 μB on average, and gave an order to 10 of 11 that really have none. Its competing phases and elements may have used any of our builds. Put on one zero, their energies agreed within 0.13 meV per atom in nine of ten, but about one magnetic run in fifty ended in another state."}, "notes": ["The moments are spins alone, and a site's is that within a sphere whose radius is about 0.4 of its atom's shortest bond.", "In our tests on oxides, the gap in r²SCAN with a U missed measured ones by 0.5 eV on average, and was about as often too wide as too narrow."], "caution": "Some of these results are doubtful; see the notes after them.", "structure": {"cell": {"a": 5.421, "b": 19.037, "c": 9.592}, "sites": [["Ca", "8c", 0.1138, 0.1238, 0.1468], ["Cr", "8c", 0.1219, 0.1257, 0.527], ["Si", "8c", 0.0767, 0.7225, 0.6705], ["Si", "8c", 0.2603, 0.0186, 0.8369], ["O", "8c", 0.0211, 0.5361, 0.7213], ["O", "8c", 0.0564, 0.6941, 0.1708], ["O", "8c", 0.0723, 0.6851, 0.5211], ["O", "8c", 0.1436, 0.1915, 0.7232], ["O", "8c", 0.1857, 0.5674, 0.9688], ["O", "8c", 0.2622, 0.566, 0.3607]], "relaxed_in": "r²SCAN+U (U = 1 eV on Cr)", "starting_structure": "a calculated one from the Materials Project"}, "values": {"magnetic_order": "antiferromagnetic", "kind_of_order_is_decided_in_this_method": false, "net_moment_μB_per_formula_unit": 0.0, "site_moments_μB": {"Cr": [3.09, -3.09]}, "list_of_orders": [{"order": "spins opposed in all of the Cr–Cr pairs at 4.99 Å, half at 5.06 Å and all at 5.42 Å", "energy_meV_per_magnetic_atom": -0.6}, {"order": "the ground state's order (spins opposed in all of the Cr–Cr pairs at 4.99 Å, none at 5.06 Å and none at 5.42 Å)", "energy_meV_per_magnetic_atom": -0.5}, {"order": "spins opposed in all of the Cr–Cr pairs at 4.99 Å, all at 5.06 Å and none at 5.42 Å", "energy_meV_per_magnetic_atom": -0.5}, {"order": "spins opposed in all of the Cr–Cr pairs at 4.99 Å, half at 5.06 Å and none at 5.42 Å", "energy_meV_per_magnetic_atom": -0.4}, {"order": "parallel spins", "energy_meV_per_magnetic_atom": 0}]}, "ground_state": {"method": "r²SCAN+U", "program": "dft", "energy_above_hull_meV_per_atom": 101}, "notes_on_the_results": {"notes": ["By their coarse meshes of k-points, the list's energies can be several meV off.", "The lowest orders that were compared lie within 1 meV per magnetic atom of each other, so in this method the crystal would order only below about 10 K, if at all, unless other pairs of spins couple more strongly.", "Another structure of this formula, one from the Materials Project in space group C2/c, lies 23 meV per atom below the crystal.", "The lowest calculated mixture of competing phases rests on the fitted energy of Cr, with which that metal's compounds are usually off by 0.1 eV for each of its atoms, and seldom by over 0.3. Alloys and other metal-rich compounds of Cr are left out in r²SCAN+U, and one of them might lower the mixture.", "The magnetic order is undecided, since the lowest states are too close to rank with confidence. One of them has a net moment of 1.0 μB per formula unit, and the values are for another. Spins are opposed in all of the Cr–Cr pairs at 4.99 Å and in none at 5.06 Å. The spins form (010) layers 4.8 Å apart, two up and two down.", "This is the lowest state found from 30 collinear starts. The list's distances and energies, per Cr, are from rougher runs with fewer k-points, on the structure relaxed from parallel spins. With the full k-points, and relaxed only where that promised a gain, this state lies 0.5 meV per Cr below parallel spins. Relaxing this order promised next to no gain, so its structure is the one to which the parallel start relaxed. The order that is lowest in the list has no final run to set against this one, so the pattern of the opposed spins is in doubt. In the rougher runs, an opposed order at −0.2 meV per Cr has a gap in r²SCAN+U that is 0.15 eV wider than parallel spins'. The list leaves out further states, from −0.3 up.", "The electrons with a U may settle in several states, and this is the lowest that a search found in this cell."]}}